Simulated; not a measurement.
{"formula": "AgZnVO4", "space_group": "I-4", "property": "piezoelectric response", "method": {"name": "r²SCAN, from the Berry phases and stresses of strained cells, the Born charges and the vibrations at Γ, at 0 K", "program": "dft", "known_error": "In our tests of r²SCAN on three crystals like wurtzite, d₃₃ was 2 to 20% from the measured one, and a soft crystal's coefficients, or those whose electrons' and atoms' parts largely cancel, can be much further off."}, "notes": ["The coefficients are the independent ones of one domain, in Voigt's notation, with x along a and y in the plane of a and b. e is for a held strain, and d for a free crystal. Both change sign in the inverted crystal.", "The remaining notes are on the crystal's structure and ground state.", "r²SCAN puts Cu's and Ag's filled d levels too high, so such a compound's gap is typically 0.8 to 1.5 eV too narrow, and can close."], "caution": "Some of these results are doubtful; see the notes after them.", "values": {"largest_longitudinal_e_C_per_m2": 0.27, "largest_longitudinal_d_pC_per_N": 8.1, "largest_shear_d_pC_per_N": 24.9, "size_of_hydrostatic_d_pC_per_N": 0.0, "largest_longitudinal_g_mV_m_per_N": 109, "largest_thickness_coupling_k2_percent": 1.1, "largest_shear_thickness_coupling_k2_percent": 5.8, "largest_clamped_film_e31f_C_per_m2": 0.41, "largest_harvesting_figure_GPa": 2.0, "e_C_per_m2": {"e14": -0.14, "e15": 0.02, "e31": 0.11, "e36": -0.39}, "d_pC_per_N": {"d14": -8.4, "d15": 1.4, "d31": 2.9, "d36": -24.2}, "elastic_constants_GPa": {"C11": 80.0, "C12": 48.8, "C13": 59.7, "C33": 82.8, "C44": 16.7, "C66": 16.1, "C16": -0.8}}, "structure": {"cell": {"a": 5.113, "c": 8.162}, "sites": [["Ag", "2a", 0, 0, 0], ["Zn", "2b", 0, 0, 0.5], ["V", "2c", 0, 0.5, 0.25], ["O", "8g", 0.1582, 0.2746, 0.3704]], "relaxed_in": "r²SCAN", "starting_structure": "a calculated one from the Alexandria database"}, "ground_state": {"method": "r²SCAN", "program": "dft", "energy_above_hull_meV_per_atom": 19, "magnetic_order": "none"}, "notes_on_the_results": {"notes": ["The longitudinal e is largest in size along (x, y, z) = (0.51, 0.64, 0.58), at −0.27 C/m². Of that, +0.70 comes from the electrons with the atoms held, and −0.97 from the atoms' shifts.", "A plate's most nearly longitudinal thickness vibration has a coupling k² of up to 1.1%, with the plate's normal along (x, y, z) = (0.52, 0.65, 0.55). Along it, the static permittivity with the cell held is 7.9, and the stiffness against stretching is 86 GPa. A shear thickness vibration's k² is up to 5.8%, with the normal along (x, y, z) = (−0.08, 0.73, 0.68). Its motion is along (x, y, z) = (0.99, 0.13, −0.03), with an e of 0.27 C/m² in size and a stiffness at zero field of 16.5 GPa. The static permittivity along that normal is 8.3.", "In a film that its substrate holds in the plane, the transverse coefficient e₃₁,f, which is the charge on its faces for a stretch in the plane, is up to 0.41 C/m² in size, with the film's normal along c. With that normal, e₃₁,f is −0.41 C/m² for a stretch along (x, y, z) = (0.60, 0.80, 0.00), against +0.41 for one across that. Of the −0.41, +0.73 comes from the electrons with the atoms held, and −1.14 from the atoms' shifts, to which the vibration at 772 cm⁻¹ (67% O and 33% V, by kinetic energy) gives −0.58. The harvesting figure e₃₁,f²/ε is up to 2.0 GPa, with the normal along c, where the film's relative permittivity is 9.7.", "In size, the largest longitudinal d is 8.1 pC/N, along (x, y, z) = (0.51, 0.63, 0.58). The largest voltage coefficient g of a plate with electrodes on its faces, which is d over the free crystal's permittivity, both along its normal, is 109 mV m/N, along (x, y, z) = (0.54, 0.66, 0.53). The largest shear coefficient of any cut is 24.9 pC/N in size, with the field along c, and the shear in the plane normal to the field. The crystal isn't polar, so an equal pressure on all sides gives no polarisation.", "The electrons' and the atoms' parts largely cancel, so e and the figures that follow from it are rough."]}, "run_times": {"this_property": ["r²SCAN DFPT Γ-point phonons, permittivity and Born charges with their ground state (7 atoms, 128 k-points, further k-points of its own for the field's response): 17 s on 16 vCPUs (AMD EPYC).", "r²SCAN single point with Berry-phase polarisation, 5 runs (7 atoms, 5×5×5 k-mesh): 7 to 15 s each on 4 vCPUs, summing to 60 s.", "Together these used 8.5 vCPU-minutes."]}}